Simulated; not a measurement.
{"material": "P4₂/n Nb₃Si(100) on Fd-3m LaNi₂(100)", "family": "joints between two conductors", "design": {"substrate": "LaNi2", "film": "Nb3Si", "fit": 1}, "method": "One abrupt interface between two stoichiometric slabs in vacuum, at 0 K, with the film strained to the substrate. Indices are on the axes of each space group's standard setting. Each crystal was relaxed beforehand in r²SCAN+rVV10 in VASP. The learned potential PET-MAD ranked its faces and endings, and with D3 chose the arrangement, and but for magnetic metals and some other magnets set the film's thinning and inner displacements and each slab's far face, which DFT holds as they are. r²SCAN+rVV10 in our DFT code (PAW, 480 eV, dipole correction) relaxed up to 6 Å on each side of the interface, and the same atoms of each slab alone, for up to three pairs of endings. The values are those of the pair with the highest work of separation less the cost of its two cuts, which is the potential's less what the bare slabs gain in DFT. That pair's bare substrate is then looked up in a table, made once beforehand, of the slabs that this library's calculations relaxed for the same cut of that face. The lowest in the same cell and on the same k-mesh is taken, unless one on another mesh, or in a smaller cell that tiles this one, is clearly lower. Any with more paired anions is passed over. The table's slab is run as it stands, in this cell and on this k-mesh, and here it's 0.14 J/m² lower than the search's own. So the work of separation, the substrate's bare levels and the contact potential are that slab's. The bare film is the search's own, and may not be its lowest.", "check_against_measurements": {"summary": "The works were compared with published values for 30 pairs. The 6 pairs of solid elements, whose values rest on estimated surface energies, were 0.27 J/m² off (root mean square), but the 24 of a metal on a carbide, nitride or boride, mostly measured as liquid drops and then raised by 28% (the median by which the solid metals' calculated surface energies exceed their liquids' measured surface tensions), were 1.3 J/m² too high on average, and their differences hardly beat predicting none (1.15 against 1.26 J/m²). The work functions of 41 faces, nearly all of elements, were 0.31 eV off, and 0.11 eV too low on average. Works between other compounds, and the distance, are unchecked. About a fifth of the library was added after this comparison: most of its magnets, ordered alloys and semimetals, every crystal of over 24 atoms, and those with Pr, Nd or a noble gas.", "properties": {"work of separation": {"bar": "missed, with an error in a change of 1.18 J/m², against a bar of 0.45 and 1.44 for predicting no change", "least_change_taken_as_resolved": "1.45 J/m²"}, "contact potential": {"bar": "missed, with an error in a change of 0.41 eV, against a bar of 0.30 and 0.82 for predicting no change", "least_change_taken_as_resolved": "0.45 eV"}}}, "warnings": ["Only those faces of Nb₃Si that have small cells were tried, so it may have one of lower energy.", "Nothing tests how far the two crystals would react in time, or whether this interface could be grown. Other faces, endings or oxygen contents can give very different values."], "caution": "Some of these results are doubtful; see the notes after them.", "substrate": {"formula": "LaNi2", "space_group": "Fd-3m", "lattice_lengths_A": [7.277, 7.277, 7.277], "face": "(100)", "cells_in_the_ending": 1, "outer_planes_before_relaxing": "La, Ni at 0.9 Å, Ni₂ at 2.7 Å (the cut goes through a plane of Ni₂, and leaves it partly filled, with Ni)", "on_the_relaxed_bare_face": "each element's outermost atom lies at a depth of 0.0 Å for La and 0.5 Å for Ni", "bare_work_function_eV": 2.56}, "film": {"formula": "Nb3Si", "space_group": "P4_2/n", "lattice_lengths_A": [10.206, 10.206, 5.192], "face": "(100)", "cells_in_the_ending": 1, "outer_planes_before_relaxing": "Nb₂, NbSi at 0.8 Å, NbSi at 1.2 Å, Nb₂ at 1.9 Å", "on_the_relaxed_bare_face": "each element's outermost atom lies at a depth of 0.0 Å for Nb and 0.3 Å for Si", "note": "The lattice lengths are the unstrained crystal's, and the bare levels the strained film's.", "bare_work_function_eV": 3.63}, "fit": "1 cell of Nb₃Si(100) on 2 of LaNi₂(100), with [001] along [011], in 53.0 Å² and 90 atoms; the film is strained by +0.8% and −0.9% in the plane and +0.1% along its normal", "values": {"work_of_separation_J_per_m2": 3.53, "shortest_distance_across_A": 2.36, "contact_potential_eV": 1.07}, "standard_errors": {"work_of_separation_J_per_m2": 0.06, "shortest_distance_across_A": 0.04, "contact_potential_eV": 0.45}, "definitions": {"work_of_separation_J_per_m2": "The energy to part the interface into two relaxed slabs, with the film still strained.", "shortest_distance_across_A": "The shortest distance between an atom of the substrate and one of the film.", "contact_potential_eV": "The film's work function less the substrate's, on the bare faces that join.", "standard_errors": "Rough allowances for tied endings or joined cells, a field in a slab, charge in r²SCAN's bands or a semimetal's gap on the k-mesh. They aren't statistical, and leave out the method's own error."}, "search": ["the learned potential PET-MAD, with D3's dispersion, relaxed 96 placings of 9 pairs of endings, and has a work of separation of 3.94 J/m² for this one, against its own bare slabs", "LaNi₂ ends, before relaxing and in one cell of its face, in La, Ni at 0.9 Å, Ni₂ at 2.7 Å (the cut goes through a plane of Ni₂, and leaves it partly filled, with Ni)", "Nb₃Si ends, before relaxing and in one cell of its face, in Nb₂, NbSi at 0.8 Å, NbSi at 1.2 Å, Nb₂ at 1.9 Å"], "other_endings": ["with LaNi₂ ending in Ni₂, La at 0.9 Å, Ni₂ at 1.8 Å, La at 2.7 Å, the search's own cells rank 0.09 J/m² behind in the same DFT, and that pair was taken no further", "with LaNi₂ ending in Ni₂, La at 0.9 Å, Ni₂ at 1.8 Å, La at 2.7 Å and Nb₃Si ending in NbSi, Nb at 0.6 Å, Nb₂ at 1.2 Å, NbSi at 1.9 Å (the cut goes through a plane of Nb₂Si, and leaves it partly filled, with NbSi), the search's own cells rank 0.26 J/m² behind in the same DFT, and that pair was taken no further", "another pair of endings ties with the first, in this ranking or in the potential's alone, so its values could have come first"], "bonding": "shortest distance across 2.36 Å (Si–Ni, the film's atom first); contacts within 1.17 times their covalent radii and 0.7 Å of both atoms' shortest: Si–Ni 3.8 per nm² at 2.36–2.38 Å, Nb–Ni 20.8 per nm² at 2.49–3.15 Å, Si–La 3.8 per nm² at 2.96–2.99 Å, Nb–La 9.4 per nm² at 3.15–3.54 Å", "structure": {"cell_A": [[5.145, 0.0, 0.0], [0.0, 10.291, 0.0], [0.0, 0.0, 43.2]], "symbols": "La Ni Ni Ni La Ni Ni La Ni Ni La Ni Ni La Ni Ni La Ni Ni Ni La La Ni Ni Ni La Ni Ni La Ni Ni La Ni Ni La Ni Ni La Ni Ni Ni La Nb Nb Si Nb Nb Si Nb Nb Nb Nb Si Nb Nb Si Nb Nb Nb Nb Si Nb Nb Si Nb Nb Nb Nb Si Nb Nb Si Nb Nb Nb Nb Si Nb Nb Si Nb Nb Nb Nb Si Nb Nb Si Nb Nb", "substrate_atoms": 42, "positions_from_the_learned_potential_A": [[2.55, 2.59, 7.49], [2.53, 0.01, 7.96], [2.57, 1.36, 9.87], [2.58, 3.79, 9.88], [5.14, 0.01, 9.79], [1.2, 2.57, 11.46], [3.94, 2.57, 11.46], [2.57, 10.29, 12.25], [5.14, 3.89, 13.18], [5.14, 1.25, 13.18], [2.57, 2.57, 14.07], [3.85, 0.06, 14.95], [1.25, 0.06, 14.96], [5.13, 2.77, 15.95], [2.52, 1.35, 16.8], [2.64, 3.87, 16.95], [5.07, 0.13, 17.55], [1.24, 2.48, 18.85], [3.71, 2.6, 18.84], [5.03, 3.57, 20.72], [3.22, 6.38, 20.13], [2.55, 7.74, 7.49], [2.53, 5.15, 7.96], [2.57, 6.5, 9.87], [2.58, 8.94, 9.88], [5.14, 5.16, 9.79], [1.2, 7.72, 11.46], [3.94, 7.72, 11.46], [2.57, 5.14, 12.25], [5.14, 9.04, 13.18], [5.14, 6.4, 13.18], [2.57, 7.72, 14.07], [3.87, 5.1, 15.03], [1.31, 5.09, 15.03], [0.02, 7.57, 15.83], [2.62, 6.31, 16.75], [2.53, 9.05, 16.59], [0.41, 5.06, 18.24], [1.35, 7.76, 18.3], [3.91, 7.79, 18.12], [5.11, 8.77, 19.94], [2.49, 10.18, 19.44], [3.77, 1.6, 35.71], [2.44, 9.26, 34.97], [1.2, 1.49, 35.44], [5.03, 4.4, 34.98], [2.49, 3.59, 34.39], [1.03, 6.99, 34.61], [5.01, 9.78, 34.22], [3.63, 6.85, 33.86], [5.07, 2.48, 33.2], [2.47, 0.75, 33.12], [3.83, 4.68, 32.53], [1.21, 5.31, 32.5], [1.11, 8.23, 32.22], [3.69, 8.88, 32.16], [2.52, 2.66, 31.43], [5.06, 0.71, 31.3], [3.55, 6.65, 30.86], [5.01, 3.82, 30.36], [0.93, 6.49, 30.2], [2.43, 9.95, 30.13], [4.87, 8.73, 29.38], [1.23, 1.9, 29.31], [2.3, 4.57, 29.16], [3.77, 1.76, 28.69], [2.2, 7.64, 28.18], [4.78, 5.78, 28.07], [3.51, 9.8, 27.47], [0.97, 0.14, 27.36], [0.97, 3.11, 27.05], [3.51, 3.74, 26.94], [4.77, 7.76, 26.36], [2.21, 5.89, 26.22], [3.76, 1.48, 25.73], [2.3, 8.97, 25.26], [1.24, 1.32, 25.11], [4.85, 4.82, 25.03], [2.41, 3.59, 24.3], [0.92, 7.07, 24.24], [4.99, 9.72, 24.08], [3.52, 6.93, 23.56], [5.05, 2.48, 23.16], [2.47, 0.72, 22.9], [3.79, 4.66, 22.42], [1.17, 5.29, 22.36], [1.15, 8.34, 22.04], [3.73, 8.93, 21.86], [2.43, 2.84, 21.12], [5.05, 0.93, 21.16]], "relaxed_positions_A": [[2.55, 2.59, 7.49], [2.53, 0.01, 7.96], [2.57, 1.36, 9.87], [2.58, 3.79, 9.88], [5.14, 0.01, 9.79], [1.2, 2.57, 11.46], [3.94, 2.57, 11.46], [2.57, 10.29, 12.25], [5.14, 3.89, 13.18], [5.14, 1.25, 13.18], [2.57, 2.57, 14.07], [3.85, 0.06, 14.95], [1.25, 0.05, 14.96], [5.13, 2.76, 15.92], [2.54, 1.35, 16.81], [2.63, 3.87, 16.94], [5.08, 0.11, 17.52], [1.31, 2.5, 18.82], [3.78, 2.6, 18.82], [5.1, 3.54, 20.74], [3.11, 6.42, 20.17], [2.55, 7.74, 7.49], [2.53, 5.15, 7.96], [2.57, 6.5, 9.87], [2.58, 8.94, 9.88], [5.14, 5.16, 9.79], [1.2, 7.72, 11.46], [3.94, 7.72, 11.46], [2.57, 5.14, 12.25], [5.14, 9.04, 13.18], [5.14, 6.4, 13.18], [2.57, 7.72, 14.07], [3.87, 5.09, 15.04], [1.3, 5.08, 15.03], [0.01, 7.53, 15.84], [2.59, 6.31, 16.75], [2.54, 9.07, 16.61], [0.33, 5.02, 18.25], [1.32, 7.78, 18.3], [3.85, 7.78, 18.19], [5.12, 8.78, 19.98], [2.5, 10.22, 19.51], [3.78, 1.63, 35.78], [2.46, 9.29, 35.04], [1.21, 1.52, 35.51], [5.05, 4.42, 35.04], [2.51, 3.62, 34.45], [1.04, 7.02, 34.68], [5.02, 9.81, 34.29], [3.64, 6.88, 33.93], [5.08, 2.51, 33.26], [2.48, 0.78, 33.18], [3.84, 4.71, 32.59], [1.23, 5.34, 32.57], [1.13, 8.26, 32.28], [3.7, 8.91, 32.22], [2.53, 2.69, 31.5], [5.07, 0.74, 31.37], [3.56, 6.68, 30.92], [5.02, 3.85, 30.42], [0.95, 6.52, 30.27], [2.45, 9.98, 30.2], [4.88, 8.76, 29.45], [1.24, 1.93, 29.38], [2.31, 4.6, 29.22], [3.78, 1.79, 28.76], [2.22, 7.67, 28.25], [4.79, 5.81, 28.13], [3.52, 9.83, 27.54], [0.98, 0.17, 27.43], [0.98, 3.14, 27.11], [3.52, 3.76, 27.0], [4.78, 7.78, 26.42], [2.22, 5.91, 26.26], [3.81, 1.51, 25.77], [2.33, 8.99, 25.32], [1.29, 1.34, 25.17], [4.87, 4.85, 25.1], [2.45, 3.6, 24.34], [0.93, 7.09, 24.29], [5.04, 9.74, 24.12], [3.54, 6.94, 23.62], [5.11, 2.48, 23.22], [2.55, 0.75, 22.96], [3.87, 4.67, 22.43], [1.25, 5.28, 22.45], [1.19, 8.36, 22.11], [3.77, 8.96, 21.91], [2.49, 2.87, 21.14], [5.11, 0.94, 21.14]], "largest_force_eV_per_A": 0.023}, "notes_on_the_results": {"warnings": ["The joined cell has rearranged, moving an atom of La in LaNi₂ by 4.1 Å, and another search could end elsewhere.", "Alone, the slab of LaNi₂ has rearranged, moving an atom of Ni by 2.7 Å. Its bare levels are that slab's, and the work is measured against it.", "In the joined cell, through much of the slab of LaNi₂, some distances between neighbours have changed by about 0.3 Å beyond any strain, so it may no longer have the structure that is named.", "The method joins the film to the table's slab again only where under 0.5 J/m² of work is left, so this joined cell is the search's own, and may not be the lowest. A lower one would have a higher work, and could have another line-up and dipole.", "The comparison with measurements had each search's own bare slabs and joined cell, so it doesn't test a work that is found this way."]}, "run_times": ["structure search with the learned potential PET-MAD and D3 (90 atoms): 352 s on 16 vCPUs (AMD EPYC).", "r²SCAN+rVV10 relaxation of a slab in our DFT code, 7 runs (42 to 90 atoms): 131 to 502 s each on 16 vCPUs (AMD EPYC, Intel Xeon).", "r²SCAN+rVV10 single point of a slab in our DFT code, 7 runs (42 to 90 atoms): 37 to 1,144 s each on 16 vCPUs (AMD EPYC, Intel Xeon).", "r²SCAN+rVV10 single point of the table's slab in our DFT code (42 atoms): 98 s on 16 vCPUs (AMD EPYC)."]}